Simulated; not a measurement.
{"formula": "BaZn(SeO3)2", "space_group": "P2_1/c", "property": "shifts of the vibrations at Γ with pressure", "method": {"name": "harmonic modes at Γ, from force constants by perturbation theory in r²SCAN, in cells with 2% less and more volume, with the shape and atoms relaxed", "program": "The DFT code, with our own scripts for the modes and their slopes", "known_error": "In our tests on 14 insulators without moments, half of 62 measured slopes, all under 10 cm⁻¹ per GPa, were met within 0.4, and nine in ten within 1.1."}, "notes": ["A Grüneisen parameter is −d ln ν/d ln V, and a slope is that times the frequency over the bulk modulus, both at zero pressure and 0 K.", "Under 50 cm⁻¹ neither a Grüneisen parameter nor a slope counts as a value, since a small error in the forces can change them much.", "In our tests, two codes' Grüneisen parameters differed by up to 0.15 for lines above 170 cm⁻¹, and mostly by up to 0.4 for those from 90 to 150, and none under 90 was compared. For a line near 90 cm⁻¹ that pressure softens fast, they were −5.9 and −4.4.", "Polar modes are taken at their transverse frequencies.", "The cell's angles change too, so the axes' changes needn't add up to the volume's.", "The remaining notes are on the crystal's structure and ground state.", "The gap in r²SCAN is typically 20 to 30% too narrow, by our tests."], "caution": "The crystal's structure or ground state is in some doubt; see the notes after the results.", "structure": {"cell": {"a": 5.552, "b": 16.6, "c": 8.53, "beta": 123.26}, "sites": [["Ba", "4e", 0.0237, 0.2186, 0.1482], ["Zn", "4e", 0.2616, 0.0806, 0.9044], ["Se", "4e", 0.2852, 0.5661, 0.1701], ["Se", "4e", 0.4508, 0.6326, 0.8362], ["O", "4e", 0.0849, 0.6491, 0.6904], ["O", "4e", 0.1079, 0.6533, 0.1036], ["O", "4e", 0.191, 0.5298, 0.3184], ["O", "4e", 0.3667, 0.0928, 0.1638], ["O", "4e", 0.4548, 0.2179, 0.5408], ["O", "4e", 0.4563, 0.1521, 0.8225]], "relaxed_in": "r²SCAN", "starting_structure": "a calculated one from the Materials Project"}, "values": {"highest_mode_slope_cm-1_per_GPa": 7.3, "highest_mode_gruneisen_parameter": 0.25, "least_gruneisen_parameter_of_modes_from_50_cm-1": null, "modes": [{"frequency_cm-1": 24, "symmetry": "Ag", "allowed_in": "Raman", "gruneisen_parameter": null, "slope_cm-1_per_GPa": null, "kinetic_energy_and_motion": "Ba 33%, Se 30%, O 20%"}, {"frequency_cm-1": 34, "symmetry": "Ag", "allowed_in": "Raman", "gruneisen_parameter": null, "slope_cm-1_per_GPa": null, "kinetic_energy_and_motion": "Ba 42%, Se 28%, O 20%"}, {"frequency_cm-1": 44, "symmetry": "Au", "allowed_in": "infrared", "gruneisen_parameter": null, "slope_cm-1_per_GPa": null, "kinetic_energy_and_motion": "Se 37%, O 30%, Zn 24%; shifts SeO₃ groups"}, {"frequency_cm-1": 46, "symmetry": "Bg", "allowed_in": "Raman", "gruneisen_parameter": null, "slope_cm-1_per_GPa": null, "kinetic_energy_and_motion": "Se 37%, Ba 25%, O 22%"}, {"frequency_cm-1": 51, "symmetry": "Bg", "allowed_in": "Raman", "gruneisen_parameter": -0.9, "slope_cm-1_per_GPa": -1.6, "kinetic_energy_and_motion": "Zn 36%, O 36%, Se 22%"}, {"frequency_cm-1": 52, "symmetry": "Au", "allowed_in": "infrared", "gruneisen_parameter": 1.1, "slope_cm-1_per_GPa": 1.8, "kinetic_energy_and_motion": "Se 48%, Zn 25%, O 24%; shifts SeO₃ groups"}, {"frequency_cm-1": 59, "symmetry": "Bu", "allowed_in": "infrared", "gruneisen_parameter": 1.5, "slope_cm-1_per_GPa": 2.9, "kinetic_energy_and_motion": "Ba 48%, O 22%, Zn 19%"}, {"frequency_cm-1": 64, "symmetry": "Bg", "allowed_in": "Raman", "gruneisen_parameter": 1.6, "slope_cm-1_per_GPa": 3.5, "kinetic_energy_and_motion": "Ba 64%, Se 23%"}, {"frequency_cm-1": 66, "symmetry": "Ag", "allowed_in": "Raman", "gruneisen_parameter": 0.9, "slope_cm-1_per_GPa": 2.0, "kinetic_energy_and_motion": "Ba 33%, O 27%, Se 25%"}, {"frequency_cm-1": 66, "symmetry": "Au", "allowed_in": "infrared", "gruneisen_parameter": 1.2, "slope_cm-1_per_GPa": 2.6, "kinetic_energy_and_motion": "Ba 53%, Se 20%, O 16%"}, {"frequency_cm-1": 72, "symmetry": "Ag", "allowed_in": "Raman", "gruneisen_parameter": -0.6, "slope_cm-1_per_GPa": -1.4, "kinetic_energy_and_motion": "Ba 46%, Zn 26%, O 24%"}, {"frequency_cm-1": 74, "symmetry": "Ag", "allowed_in": "Raman", "gruneisen_parameter": 0.6, "slope_cm-1_per_GPa": 1.5, "kinetic_energy_and_motion": "Se 46%, O 34%; shifts SeO₃ groups"}, {"frequency_cm-1": 74, "symmetry": "Bg", "allowed_in": "Raman", "gruneisen_parameter": 0.8, "slope_cm-1_per_GPa": 2.0, "kinetic_energy_and_motion": "Se 40%, Ba 29%, O 23%; shifts SeO₃ groups"}, {"frequency_cm-1": 76, "symmetry": "Bu", "allowed_in": "infrared", "gruneisen_parameter": 1.1, "slope_cm-1_per_GPa": 2.8, "kinetic_energy_and_motion": "Se 32%, Ba 25%, Zn 25%"}, {"frequency_cm-1": 77, "symmetry": "Au", "allowed_in": "infrared", "gruneisen_parameter": 0.5, "slope_cm-1_per_GPa": 1.4, "kinetic_energy_and_motion": "O 43%, Ba 30%, Se 23%"}, {"frequency_cm-1": 78, "symmetry": "Bu", "allowed_in": "infrared", "gruneisen_parameter": 1.2, "slope_cm-1_per_GPa": 3.2, "kinetic_energy_and_motion": "Se 37%, O 37%, Ba 18%"}, {"frequency_cm-1": 80, "symmetry": "Bg", "allowed_in": "Raman", "gruneisen_parameter": 0.5, "slope_cm-1_per_GPa": 1.3, "kinetic_energy_and_motion": "Se 43%, O 32%, Ba 15%"}, {"frequency_cm-1": 86, "symmetry": "Bu", "allowed_in": "infrared", "gruneisen_parameter": 0.2, "slope_cm-1_per_GPa": 0.5, "kinetic_energy_and_motion": "O 37%, Ba 36%, Se 23%"}, {"frequency_cm-1": 88, "symmetry": "Ag", "allowed_in": "Raman", "gruneisen_parameter": 1.0, "slope_cm-1_per_GPa": 3.0, "kinetic_energy_and_motion": "Se 36%, Ba 32%, O 28%"}, {"frequency_cm-1": 90, "symmetry": "Bg", "allowed_in": "Raman", "gruneisen_parameter": 2.0, "slope_cm-1_per_GPa": 6.0, "kinetic_energy_and_motion": "O 34%, Zn 32%, Ba 18%"}, {"frequency_cm-1": 91, "symmetry": "Bu", "allowed_in": "infrared", "gruneisen_parameter": 0.9, "slope_cm-1_per_GPa": 2.7, "kinetic_energy_and_motion": "Ba 31%, O 30%, Se 23%"}, {"frequency_cm-1": 91, "symmetry": "Au", "allowed_in": "infrared", "gruneisen_parameter": 0.6, "slope_cm-1_per_GPa": 1.7, "kinetic_energy_and_motion": "Ba 45%, O 24%, Se 18%"}, {"frequency_cm-1": 96, "symmetry": "Ag", "allowed_in": "Raman", "gruneisen_parameter": 1.6, "slope_cm-1_per_GPa": 5.0, "kinetic_energy_and_motion": "Ba 39%, O 34%, Zn 18%"}, {"frequency_cm-1": 101, "symmetry": "Au", "allowed_in": "infrared", "gruneisen_parameter": 1.9, "slope_cm-1_per_GPa": 6.4, "kinetic_energy_and_motion": "Se 41%, O 39%, Zn 16%"}, {"frequency_cm-1": 101, "symmetry": "Bu", "allowed_in": "infrared", "gruneisen_parameter": 1.6, "slope_cm-1_per_GPa": 5.5, "kinetic_energy_and_motion": "Se 38%, O 30%, Ba 24%"}, {"frequency_cm-1": 101, "symmetry": "Bg", "allowed_in": "Raman", "gruneisen_parameter": -0.3, "slope_cm-1_per_GPa": -0.9, "kinetic_energy_and_motion": "O 49%, Se 33%; shifts SeO₃ groups"}, {"frequency_cm-1": 106, "symmetry": "Ag", "allowed_in": "Raman", "gruneisen_parameter": 0.6, "slope_cm-1_per_GPa": 2.1, "kinetic_energy_and_motion": "O 42%, Se 36%, Ba 20%; shifts SeO₃ groups"}, {"frequency_cm-1": 107, "symmetry": "Au", "allowed_in": "infrared", "gruneisen_parameter": 0.1, "slope_cm-1_per_GPa": 0.3, "kinetic_energy_and_motion": "O 47%, Se 19%, Zn 19%"}, {"frequency_cm-1": 108, "symmetry": "Bg", "allowed_in": "Raman", "gruneisen_parameter": 0.8, "slope_cm-1_per_GPa": 3.0, "kinetic_energy_and_motion": "Se 35%, Ba 34%, O 30%"}, {"frequency_cm-1": 111, "symmetry": "Bu", "allowed_in": "infrared", "gruneisen_parameter": 0.8, "slope_cm-1_per_GPa": 2.8, "kinetic_energy_and_motion": "O 49%, Se 35%"}, {"frequency_cm-1": 121, "symmetry": "Ag", "allowed_in": "Raman", "gruneisen_parameter": 1.1, "slope_cm-1_per_GPa": 4.6, "kinetic_energy_and_motion": "O 46%, Se 29%, Zn 15%"}, {"frequency_cm-1": 121, "symmetry": "Au", "allowed_in": "infrared", "gruneisen_parameter": 0.7, "slope_cm-1_per_GPa": 2.7, "kinetic_energy_and_motion": "O 31%, Se 30%, Ba 25%"}, {"frequency_cm-1": 123, "symmetry": "Ag", "allowed_in": "Raman", "gruneisen_parameter": -0.2, "slope_cm-1_per_GPa": -0.9, "kinetic_energy_and_motion": "Se 43%, O 35%"}, {"frequency_cm-1": 123, "symmetry": "Bu", "allowed_in": "infrared", "gruneisen_parameter": 0.3, "slope_cm-1_per_GPa": 1.4, "kinetic_energy_and_motion": "O 41%, Se 32%"}, {"frequency_cm-1": 124, "symmetry": "Bg", "allowed_in": "Raman", "gruneisen_parameter": 0.6, "slope_cm-1_per_GPa": 2.3, "kinetic_energy_and_motion": "O 48%, Se 28%, Ba 20%"}, {"frequency_cm-1": 127, "symmetry": "Au", "allowed_in": "infrared", "gruneisen_parameter": null, "slope_cm-1_per_GPa": null, "kinetic_energy_and_motion": "O 80%; turns SeO₃ groups"}, {"frequency_cm-1": 134, "symmetry": "Ag", "allowed_in": "Raman", "gruneisen_parameter": 1.0, "slope_cm-1_per_GPa": 4.4, "kinetic_energy_and_motion": "Se 55%, O 32%; shifts SeO₃ groups"}, {"frequency_cm-1": 134, "symmetry": "Bu", "allowed_in": "infrared", "gruneisen_parameter": 0.7, "slope_cm-1_per_GPa": 3.2, "kinetic_energy_and_motion": "O 64%, Ba 18%; turns SeO₃ groups"}, {"frequency_cm-1": 135, "symmetry": "Au", "allowed_in": "infrared", "gruneisen_parameter": 0.4, "slope_cm-1_per_GPa": 1.7, "kinetic_energy_and_motion": "Ba 51%, Se 25%, O 22%"}, {"frequency_cm-1": 138, "symmetry": "Bg", "allowed_in": "Raman", "gruneisen_parameter": 1.4, "slope_cm-1_per_GPa": 6.3, "kinetic_energy_and_motion": "O 67%; turns SeO₃ groups"}, {"frequency_cm-1": 138, "symmetry": "Bu", "allowed_in": "infrared", "gruneisen_parameter": 0.4, "slope_cm-1_per_GPa": 1.9, "kinetic_energy_and_motion": "O 48%, Se 32%"}, {"frequency_cm-1": 143, "symmetry": "Ag", "allowed_in": "Raman", "gruneisen_parameter": 0.8, "slope_cm-1_per_GPa": 4.0, "kinetic_energy_and_motion": "O 63%, Se 18%; turns SeO₃ groups"}, {"frequency_cm-1": 147, "symmetry": "Bg", "allowed_in": "Raman", "gruneisen_parameter": 0.8, "slope_cm-1_per_GPa": 4.0, "kinetic_energy_and_motion": "Se 46%, O 25%, Ba 19%"}, {"frequency_cm-1": 148, "symmetry": "Au", "allowed_in": "infrared", "gruneisen_parameter": 0.7, "slope_cm-1_per_GPa": 3.6, "kinetic_energy_and_motion": "Se 48%, O 33%"}, {"frequency_cm-1": 150, "symmetry": "Bu", "allowed_in": "infrared", "gruneisen_parameter": 0.4, "slope_cm-1_per_GPa": 2.1, "kinetic_energy_and_motion": "O 33%, Se 31%, Zn 31%"}, {"frequency_cm-1": 151, "symmetry": "Bg", "allowed_in": "Raman", "gruneisen_parameter": 0.2, "slope_cm-1_per_GPa": 0.8, "kinetic_energy_and_motion": "O 33%, Se 33%, Zn 19%"}, {"frequency_cm-1": 155, "symmetry": "Ag", "allowed_in": "Raman", "gruneisen_parameter": 0.7, "slope_cm-1_per_GPa": 3.8, "kinetic_energy_and_motion": "O 55%, Se 28%"}, {"frequency_cm-1": 159, "symmetry": "Au", "allowed_in": "infrared", "gruneisen_parameter": 0.5, "slope_cm-1_per_GPa": 2.9, "kinetic_energy_and_motion": "Se 29%, O 28%, Zn 23%"}, {"frequency_cm-1": 165, "symmetry": "Bg", "allowed_in": "Raman", "gruneisen_parameter": 0.5, "slope_cm-1_per_GPa": 3.0, "kinetic_energy_and_motion": "O 63%, Se 20%; turns SeO₃ groups"}, {"frequency_cm-1": 167, "symmetry": "Bu", "allowed_in": "infrared", "gruneisen_parameter": 0.7, "slope_cm-1_per_GPa": 3.6, "kinetic_energy_and_motion": "O 61%, Zn 21%, Se 16%; turns SeO₃ groups"}, {"frequency_cm-1": 168, "symmetry": "Au", "allowed_in": "infrared", "gruneisen_parameter": 0.6, "slope_cm-1_per_GPa": 3.4, "kinetic_energy_and_motion": "O 68%, Zn 18%; turns SeO₃ groups"}, {"frequency_cm-1": 171, "symmetry": "Ag", "allowed_in": "Raman", "gruneisen_parameter": 0.36, "slope_cm-1_per_GPa": 2.0, "kinetic_energy_and_motion": "O 44%, Zn 44%"}, {"frequency_cm-1": 180, "symmetry": "Bg", "allowed_in": "Raman", "gruneisen_parameter": 0.37, "slope_cm-1_per_GPa": 2.2, "kinetic_energy_and_motion": "Zn 29%, O 27%, Ba 25%"}, {"frequency_cm-1": 232, "symmetry": "Au", "allowed_in": "infrared", "gruneisen_parameter": 0.49, "slope_cm-1_per_GPa": 3.8, "kinetic_energy_and_motion": "O 84%; turns SeO₃ groups"}, {"frequency_cm-1": 233, "symmetry": "Bg", "allowed_in": "Raman", "gruneisen_parameter": 0.43, "slope_cm-1_per_GPa": 3.3, "kinetic_energy_and_motion": "O 75%"}, {"frequency_cm-1": 238, "symmetry": "Bu", "allowed_in": "infrared", "gruneisen_parameter": 0.6, "slope_cm-1_per_GPa": 4.7, "kinetic_energy_and_motion": "O 84%; turns SeO₃ groups"}, {"frequency_cm-1": 241, "symmetry": "Ag", "allowed_in": "Raman", "gruneisen_parameter": 0.93, "slope_cm-1_per_GPa": 7.5, "kinetic_energy_and_motion": "O 82%; turns SeO₃ groups"}, {"frequency_cm-1": 245, "symmetry": "Bg", "allowed_in": "Raman", "gruneisen_parameter": 0.41, "slope_cm-1_per_GPa": 3.3, "kinetic_energy_and_motion": "O 81%"}, {"frequency_cm-1": 247, "symmetry": "Ag", "allowed_in": "Raman", "gruneisen_parameter": 0.15, "slope_cm-1_per_GPa": 1.2, "kinetic_energy_and_motion": "O 74%, Zn 21%"}, {"frequency_cm-1": 247, "symmetry": "Au", "allowed_in": "infrared", "gruneisen_parameter": 0.62, "slope_cm-1_per_GPa": 5.1, "kinetic_energy_and_motion": "O 68%, Zn 27%"}, {"frequency_cm-1": 253, "symmetry": "Bu", "allowed_in": "infrared", "gruneisen_parameter": 0.69, "slope_cm-1_per_GPa": 5.8, "kinetic_energy_and_motion": "O 62%, Zn 29%"}, {"frequency_cm-1": 268, "symmetry": "Ag", "allowed_in": "Raman", "gruneisen_parameter": 0.45, "slope_cm-1_per_GPa": 4.0, "kinetic_energy_and_motion": "O 52%, Zn 33%"}, {"frequency_cm-1": 269, "symmetry": "Bg", "allowed_in": "Raman", "gruneisen_parameter": 0.42, "slope_cm-1_per_GPa": 3.7, "kinetic_energy_and_motion": "O 52%, Zn 32%, Se 15%"}, {"frequency_cm-1": 269, "symmetry": "Au", "allowed_in": "infrared", "gruneisen_parameter": 0.55, "slope_cm-1_per_GPa": 5.0, "kinetic_energy_and_motion": "O 71%, Zn 19%"}, {"frequency_cm-1": 276, "symmetry": "Bu", "allowed_in": "infrared", "gruneisen_parameter": 0.6, "slope_cm-1_per_GPa": 5.5, "kinetic_energy_and_motion": "O 74%, Zn 17%"}, {"frequency_cm-1": 279, "symmetry": "Bu", "allowed_in": "infrared", "gruneisen_parameter": 0.45, "slope_cm-1_per_GPa": 4.2, "kinetic_energy_and_motion": "O 58%, Zn 26%, Se 15%"}, {"frequency_cm-1": 279, "symmetry": "Bg", "allowed_in": "Raman", "gruneisen_parameter": 0.65, "slope_cm-1_per_GPa": 6.1, "kinetic_energy_and_motion": "O 78%, Zn 17%"}, {"frequency_cm-1": 279, "symmetry": "Au", "allowed_in": "infrared", "gruneisen_parameter": 0.41, "slope_cm-1_per_GPa": 3.8, "kinetic_energy_and_motion": "O 58%, Zn 26%, Se 15%"}, {"frequency_cm-1": 283, "symmetry": "Ag", "allowed_in": "Raman", "gruneisen_parameter": 0.71, "slope_cm-1_per_GPa": 6.8, "kinetic_energy_and_motion": "O 79%, Zn 15%; turns SeO₃ groups"}, {"frequency_cm-1": 355, "symmetry": "Au", "allowed_in": "infrared", "gruneisen_parameter": 0.01, "slope_cm-1_per_GPa": 0.1, "kinetic_energy_and_motion": "O 79%, Se 19%; bends SeO₃ groups"}, {"frequency_cm-1": 355, "symmetry": "Bu", "allowed_in": "infrared", "gruneisen_parameter": 0.31, "slope_cm-1_per_GPa": 3.7, "kinetic_energy_and_motion": "O 90%; bends SeO₃ groups"}, {"frequency_cm-1": 356, "symmetry": "Ag", "allowed_in": "Raman", "gruneisen_parameter": 0.33, "slope_cm-1_per_GPa": 4.0, "kinetic_energy_and_motion": "O 90%; bends SeO₃ groups"}, {"frequency_cm-1": 360, "symmetry": "Bu", "allowed_in": "infrared", "gruneisen_parameter": 0.02, "slope_cm-1_per_GPa": 0.3, "kinetic_energy_and_motion": "O 80%, Se 18%; bends SeO₃ groups"}, {"frequency_cm-1": 360, "symmetry": "Bg", "allowed_in": "Raman", "gruneisen_parameter": 0.06, "slope_cm-1_per_GPa": 0.7, "kinetic_energy_and_motion": "O 81%, Se 16%; bends SeO₃ groups"}, {"frequency_cm-1": 364, "symmetry": "Ag", "allowed_in": "Raman", "gruneisen_parameter": -0.03, "slope_cm-1_per_GPa": -0.4, "kinetic_energy_and_motion": "O 76%, Se 19%; bends SeO₃ groups"}, {"frequency_cm-1": 373, "symmetry": "Au", "allowed_in": "infrared", "gruneisen_parameter": 0.28, "slope_cm-1_per_GPa": 3.5, "kinetic_energy_and_motion": "O 90%; bends SeO₃ groups"}, {"frequency_cm-1": 378, "symmetry": "Bg", "allowed_in": "Raman", "gruneisen_parameter": 0.25, "slope_cm-1_per_GPa": 3.1, "kinetic_energy_and_motion": "O 86%; bends SeO₃ groups"}, {"frequency_cm-1": 414, "symmetry": "Bu", "allowed_in": "infrared", "gruneisen_parameter": 0.18, "slope_cm-1_per_GPa": 2.5, "kinetic_energy_and_motion": "O 82%; bends SeO₃ groups"}, {"frequency_cm-1": 415, "symmetry": "Ag", "allowed_in": "Raman", "gruneisen_parameter": 0.19, "slope_cm-1_per_GPa": 2.7, "kinetic_energy_and_motion": "O 81%; bends SeO₃ groups"}, {"frequency_cm-1": 419, "symmetry": "Bg", "allowed_in": "Raman", "gruneisen_parameter": 0.22, "slope_cm-1_per_GPa": 3.1, "kinetic_energy_and_motion": "O 82%; bends SeO₃ groups"}, {"frequency_cm-1": 419, "symmetry": "Au", "allowed_in": "infrared", "gruneisen_parameter": 0.23, "slope_cm-1_per_GPa": 3.3, "kinetic_energy_and_motion": "O 84%; bends SeO₃ groups"}, {"frequency_cm-1": 457, "symmetry": "Au", "allowed_in": "infrared", "gruneisen_parameter": 0.09, "slope_cm-1_per_GPa": 1.4, "kinetic_energy_and_motion": "O 88%; bends SeO₃ groups"}, {"frequency_cm-1": 457, "symmetry": "Ag", "allowed_in": "Raman", "gruneisen_parameter": 0.36, "slope_cm-1_per_GPa": 5.5, "kinetic_energy_and_motion": "O 94%; bends SeO₃ groups"}, {"frequency_cm-1": 460, "symmetry": "Bg", "allowed_in": "Raman", "gruneisen_parameter": 0.31, "slope_cm-1_per_GPa": 4.7, "kinetic_energy_and_motion": "O 95%; bends SeO₃ groups"}, {"frequency_cm-1": 461, "symmetry": "Bu", "allowed_in": "infrared", "gruneisen_parameter": 0.11, "slope_cm-1_per_GPa": 1.8, "kinetic_energy_and_motion": "O 90%; bends SeO₃ groups"}, {"frequency_cm-1": 488, "symmetry": "Au", "allowed_in": "infrared", "gruneisen_parameter": 0.16, "slope_cm-1_per_GPa": 2.6, "kinetic_energy_and_motion": "O 77%, Se 20%; bends SeO₃ groups"}, {"frequency_cm-1": 490, "symmetry": "Bu", "allowed_in": "infrared", "gruneisen_parameter": 0.19, "slope_cm-1_per_GPa": 3.1, "kinetic_energy_and_motion": "O 80%, Se 19%; bends SeO₃ groups"}, {"frequency_cm-1": 495, "symmetry": "Ag", "allowed_in": "Raman", "gruneisen_parameter": 0.05, "slope_cm-1_per_GPa": 0.8, "kinetic_energy_and_motion": "O 74%, Se 19%; bends SeO₃ groups"}, {"frequency_cm-1": 496, "symmetry": "Au", "allowed_in": "infrared", "gruneisen_parameter": 0.32, "slope_cm-1_per_GPa": 5.3, "kinetic_energy_and_motion": "O 78%, Se 17%; bends SeO₃ groups"}, {"frequency_cm-1": 500, "symmetry": "Bg", "allowed_in": "Raman", "gruneisen_parameter": 0.14, "slope_cm-1_per_GPa": 2.4, "kinetic_energy_and_motion": "O 77%; bends SeO₃ groups"}, {"frequency_cm-1": 501, "symmetry": "Ag", "allowed_in": "Raman", "gruneisen_parameter": 0.24, "slope_cm-1_per_GPa": 4.0, "kinetic_energy_and_motion": "O 81%; bends SeO₃ groups"}, {"frequency_cm-1": 504, "symmetry": "Bg", "allowed_in": "Raman", "gruneisen_parameter": 0.21, "slope_cm-1_per_GPa": 3.5, "kinetic_energy_and_motion": "O 79%, Se 19%; bends SeO₃ groups"}, {"frequency_cm-1": 508, "symmetry": "Bu", "allowed_in": "infrared", "gruneisen_parameter": 0.3, "slope_cm-1_per_GPa": 5.1, "kinetic_energy_and_motion": "O 73%, Se 17%; bends SeO₃ groups"}, {"frequency_cm-1": 669, "symmetry": "Au", "allowed_in": "infrared", "gruneisen_parameter": 0.39, "slope_cm-1_per_GPa": 8.7, "kinetic_energy_and_motion": "O 84%, Se 16%; stretches Se–O antisymmetrically"}, {"frequency_cm-1": 670, "symmetry": "Bg", "allowed_in": "Raman", "gruneisen_parameter": 0.38, "slope_cm-1_per_GPa": 8.4, "kinetic_energy_and_motion": "O 84%, Se 16%; stretches Se–O antisymmetrically"}, {"frequency_cm-1": 671, "symmetry": "Ag", "allowed_in": "Raman", "gruneisen_parameter": 0.35, "slope_cm-1_per_GPa": 7.9, "kinetic_energy_and_motion": "O 84%, Se 16%; stretches Se–O antisymmetrically"}, {"frequency_cm-1": 672, "symmetry": "Bu", "allowed_in": "infrared", "gruneisen_parameter": 0.38, "slope_cm-1_per_GPa": 8.6, "kinetic_energy_and_motion": "O 84%, Se 16%; stretches Se–O antisymmetrically"}, {"frequency_cm-1": 706, "symmetry": "Ag", "allowed_in": "Raman", "gruneisen_parameter": 0.02, "slope_cm-1_per_GPa": 0.4, "kinetic_energy_and_motion": "O 84%, Se 16%; stretches Se–O antisymmetrically"}, {"frequency_cm-1": 707, "symmetry": "Bg", "allowed_in": "Raman", "gruneisen_parameter": -0.01, "slope_cm-1_per_GPa": -0.2, "kinetic_energy_and_motion": "O 84%, Se 16%; stretches Se–O antisymmetrically"}, {"frequency_cm-1": 721, "symmetry": "Au", "allowed_in": "infrared", "gruneisen_parameter": 0.14, "slope_cm-1_per_GPa": 3.3, "kinetic_energy_and_motion": "O 84%, Se 15%; stretches Se–O antisymmetrically"}, {"frequency_cm-1": 723, "symmetry": "Bu", "allowed_in": "infrared", "gruneisen_parameter": 0.2, "slope_cm-1_per_GPa": 4.7, "kinetic_energy_and_motion": "O 84%, Se 16%; stretches Se–O antisymmetrically"}, {"frequency_cm-1": 739, "symmetry": "Ag", "allowed_in": "Raman", "gruneisen_parameter": 0.25, "slope_cm-1_per_GPa": 6.3, "kinetic_energy_and_motion": "O 85%; stretches Se–O antisymmetrically"}, {"frequency_cm-1": 750, "symmetry": "Bg", "allowed_in": "Raman", "gruneisen_parameter": 0.26, "slope_cm-1_per_GPa": 6.4, "kinetic_energy_and_motion": "O 86%; stretches Se–O"}, {"frequency_cm-1": 753, "symmetry": "Au", "allowed_in": "infrared", "gruneisen_parameter": 0.01, "slope_cm-1_per_GPa": 0.2, "kinetic_energy_and_motion": "O 85%; stretches Se–O"}, {"frequency_cm-1": 764, "symmetry": "Bu", "allowed_in": "infrared", "gruneisen_parameter": -0.1, "slope_cm-1_per_GPa": -2.5, "kinetic_energy_and_motion": "O 87%; stretches Se–O antisymmetrically"}, {"frequency_cm-1": 774, "symmetry": "Bu", "allowed_in": "infrared", "gruneisen_parameter": 0.08, "slope_cm-1_per_GPa": 2.0, "kinetic_energy_and_motion": "O 87%; stretches Se–O"}, {"frequency_cm-1": 789, "symmetry": "Au", "allowed_in": "infrared", "gruneisen_parameter": 0.26, "slope_cm-1_per_GPa": 6.9, "kinetic_energy_and_motion": "O 87%; stretches Se–O"}, {"frequency_cm-1": 793, "symmetry": "Ag", "allowed_in": "Raman", "gruneisen_parameter": 0.13, "slope_cm-1_per_GPa": 3.4, "kinetic_energy_and_motion": "O 85%; stretches Se–O"}, {"frequency_cm-1": 806, "symmetry": "Bg", "allowed_in": "Raman", "gruneisen_parameter": 0.22, "slope_cm-1_per_GPa": 5.8, "kinetic_energy_and_motion": "O 87%; stretches Se–O"}, {"frequency_cm-1": 837, "symmetry": "Bg", "allowed_in": "Raman", "gruneisen_parameter": 0.18, "slope_cm-1_per_GPa": 4.9, "kinetic_energy_and_motion": "O 87%; stretches Se–O"}, {"frequency_cm-1": 838, "symmetry": "Au", "allowed_in": "infrared", "gruneisen_parameter": 0.16, "slope_cm-1_per_GPa": 4.3, "kinetic_energy_and_motion": "O 87%; stretches Se–O"}, {"frequency_cm-1": 838, "symmetry": "Ag", "allowed_in": "Raman", "gruneisen_parameter": 0.2, "slope_cm-1_per_GPa": 5.7, "kinetic_energy_and_motion": "O 88%; stretches Se–O"}, {"frequency_cm-1": 843, "symmetry": "Au", "allowed_in": "infrared", "gruneisen_parameter": 0.23, "slope_cm-1_per_GPa": 6.4, "kinetic_energy_and_motion": "O 87%; stretches Se–O"}, {"frequency_cm-1": 843, "symmetry": "Bu", "allowed_in": "infrared", "gruneisen_parameter": 0.2, "slope_cm-1_per_GPa": 5.7, "kinetic_energy_and_motion": "O 88%; stretches Se–O"}, {"frequency_cm-1": 857, "symmetry": "Ag", "allowed_in": "Raman", "gruneisen_parameter": 0.23, "slope_cm-1_per_GPa": 6.7, "kinetic_energy_and_motion": "O 86%; stretches Se–O"}, {"frequency_cm-1": 858, "symmetry": "Bu", "allowed_in": "infrared", "gruneisen_parameter": 0.26, "slope_cm-1_per_GPa": 7.5, "kinetic_energy_and_motion": "O 85%; stretches Se–O"}, {"frequency_cm-1": 862, "symmetry": "Bg", "allowed_in": "Raman", "gruneisen_parameter": 0.25, "slope_cm-1_per_GPa": 7.3, "kinetic_energy_and_motion": "O 85%; stretches Se–O"}], "bulk_modulus_GPa": 30, "percent_change_of_axes_for_1_percent_of_volume": {"a": 0.16, "b": 0.56, "c": 0.17}}, "ground_state": {"method": "r²SCAN", "program": "dft", "energy_above_hull_meV_per_atom": 0, "magnetic_order": "none"}, "notes_on_the_results": {"notes": ["The line at 127 cm⁻¹ moves too unevenly on the two sides to have a single slope. Squeezing and stretching give Grüneisen parameters of 1.35 and −0.06. Any other figure for such a line is the mean of the two sides', and counts as no value.", "A separate calculation of its harmonic spectrum, by frozen waves, found no imaginary mode at its own wavevectors.", "The remaining notes are on the crystal's structure and ground state.", "Learned potentials relaxed some other structures of this formula and put them higher, and DFT didn't calculate them, so one may still be lower."]}, "run_times": {"this_property": ["r²SCAN relaxation in a fixed cell, 7 runs (40 atoms, 72 k-points): from 41 s (3 steps) to 1.7 min (7 steps) on 16 vCPUs (AMD EPYC), summing to 8.1 min.", "r²SCAN DFPT Γ-point phonons with their ground state, 3 runs (40 atoms, 16 k-points): 97 s to 4.5 min each on 16 vCPUs, summing to 10 min.", "Together these used 4.8 vCPU-hours."]}}